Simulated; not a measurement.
{"material": "amorphous SiO₂/largely crystalline HfO₂ with an oxide layer of 50% In and 50% Sc", "family": "dipole layers between amorphous silica and largely crystalline hafnia", "design": {"dopant": "In", "codopant": "Sc", "share": 50}, "added_cations_1e14_per_cm2": {"In": 3.63, "Sc": 3.63}, "method": "Learned potentials made this structure. NEP89 quenched the two films, and PET-MAD relaxed them, and then, with every mass set to 25 u, melted the middle of the stack at 5000 K, held it at 3200 K for 4.5 ps, cooled it to 1400 K in 9 ps and then to 100 K, and relaxed it. r²SCAN at 500 eV (PAW, Γ point, dipole correction) then relaxed it for up to 12 steps, towards 0.12 eV/Å. Atoms tagged 0 stayed where the potentials put them, and those tagged 2 moved as one body. The undoped stacks' and crystalline oxides' values were calculated beforehand in the DFT code, with the same PAW files. A threshold shift is the vacuum step of a blank, which is the same stack with a layer of HfO₂, less this stack's.", "check_against_measurements": "This method missed its check: for six elements, differences between mean shifts were 0.32 V off, where 0.25 was allowed and predicting no change gives 0.44. That supports a large change's direction, and not its size. The other quantities are unchecked. No measured shift was compared for In. Measured with Sc alone, in other stacks: −0.05 V for a whole film of its oxide, with fixed charge taken out (Adachi et al., ECS Transactions 11(4), 157, 2007).", "limits": "There is no silicon channel, gate metal or fixed charge, and the layer was put at the interface by hand. The potentials have no explicit long-range electrostatics. PET-MAD's energies favour large dipoles more than r²SCAN's do, so it probably exaggerates differences between layers. The slab's free faces can set its gap. The melt's height is fixed by an assumed volume for each oxide, which the added thickness mostly repeats.", "note": "This is one small glass. Its step scatters from glass to glass by 0.6 to 1.2 V, depending on the layer, so only the mean of many is a prediction. A state's shares are as the DFT code divides it among the atoms, and another division would give other shares.", "zero_of_the_shifts": "The blank only adds HfO₂ to HfO₂, which should shift nothing, yet its vacuum step lies 0.26 ± 0.05 V from that of the stack with no layer, for an unknown cause. So the zero of these shifts is unsure by about that much, and those from the blank were mostly more negative than the measured ones. This layer's mean shift is negative from the blank and positive from the stack with no layer, so the calculation doesn't show which way it moves a threshold.", "threshold_shift_of_all_cells_V": {"mean": -0.08, "standard_error": 0.066, "cells": 127, "mean_from_the_stack_with_no_layer": 0.192}, "r2SCAN": {"vacuum_step_hafnia_less_silica_eV": -1.877, "slab_gap_eV": 3.9, "highest_filled_state_shares": {"O": 0.95, "Si": 0.04, "Hf": 0.0, "In": 0.01, "Sc": 0.0}, "lowest_empty_state_shares": {"O": 0.53, "Si": 0.02, "Hf": 0.16, "In": 0.21, "Sc": 0.08}, "threshold_shift_V": 0.588, "largest_force_left_eV_per_angstrom": 0.102, "dopants": {"In": {"effective_coordination_number": 4.74, "oxygen_bond_angstrom": 2.119, "share_of_its_oxygens_on_Si": 0.58, "share_of_its_oxygens_on_Hf": 0.53}, "Sc": {"effective_coordination_number": 4.35, "oxygen_bond_angstrom": 2.047, "share_of_its_oxygens_on_Si": 0.47, "share_of_its_oxygens_on_Hf": 0.67}}, "Si_O_Si_bridges": 40, "oxygens_on_one_Si": 16, "O_O_bonds": 0}, "structure_from_the_learned_potentials": {"cell_angstrom": [10.5, 10.5, 29.0], "elements": "O O O Si O Si Si Si Si O O O Si O O Si O O Si O Si O O Si O Si O Si O Si O O O O O Si O O Si O Si O O O O O O Si O O O O O O O Si O Si Si Si Si O Si O O O O O Si O O O O Hf O Hf Hf O O O O O O O O O Hf Hf O O O Hf O Hf O O O O Hf O Hf O O O Hf O Hf Hf O O O O Hf Hf Hf O Hf Hf O Hf O O O Hf Hf Hf O O O Hf O Hf O O O O O O O O Hf O O O In O O O In Sc O O In O O Sc O O O In O O Sc Sc", "tags": "10100111100101111100001100001000111111010101001000010001111010110101010022122122122221112121112222212211211121221221111211112212122111212111122211111111111111111111", "positions_angstrom": [[3.018, 5.151, 10.251], [8.64, 5.703, 7.634], [2.129, 9.74, 9.141], [5.654, 4.928, 6.824], [6.681, 10.021, 8.934], [6.182, 1.069, 9.223], [0.644, 1.775, 14.082], [4.157, 5.47, 11.408], [1.646, 4.843, 9.421], [6.353, 4.644, 8.271], [8.553, 8.902, 7.516], [1.638, 1.961, 12.749], [1.719, 0.686, 8.615], [1.148, 0.717, 15.189], [9.799, 6.691, 11.313], [8.866, 0.061, 14.264], [4.866, 0.908, 10.16], [0.668, 10.114, 11.965], [2.967, 1.622, 6.046], [2.766, 3.223, 5.735], [8.082, 9.222, 9.013], [2.188, 3.916, 8.104], [7.218, 7.93, 9.829], [1.729, 0.726, 11.576], [8.873, 7.211, 5.487], [7.969, 4.474, 8.481], [9.904, 9.843, 5.475], [2.728, 4.519, 6.689], [8.787, 4.506, 12.409], [0.227, 0.651, 6.016], [0.451, 7.987, 6.857], [4.494, 1.259, 5.553], [5.987, 1.434, 15.44], [9.33, 9.611, 9.891], [8.356, 4.635, 10.035], [2.934, 8.369, 9.414], [1.561, 1.442, 10.081], [7.508, 7.068, 14.904], [8.563, 2.838, 6.093], [3.176, 0.015, 11.829], [8.208, 5.837, 6.063], [7.188, 2.038, 10.038], [2.876, 1.287, 7.64], [7.079, 2.892, 13.581], [8.455, 3.114, 7.707], [5.592, 3.574, 5.959], [5.062, 4.163, 11.655], [9.53, 8.482, 6.303], [0.432, 0.506, 7.632], [6.58, 5.996, 6.016], [1.726, 0.815, 5.354], [5.599, 9.283, 11.649], [4.114, 5.325, 6.95], [0.811, 6.047, 8.643], [7.326, 1.817, 5.678], [9.035, 7.62, 15.03], [1.677, 8.312, 15.639], [4.756, 0.179, 11.596], [5.726, 8.108, 10.48], [1.43, 6.865, 7.391], [6.41, 1.42, 13.876], [1.761, 5.754, 6.24], [9.589, 5.143, 11.099], [0.47, 4.392, 10.519], [8.563, 4.352, 5.408], [5.186, 6.702, 11.126], [5.712, 1.647, 7.792], [4.528, 8.53, 9.468], [5.797, 2.002, 6.221], [9.418, 8.989, 14.131], [2.737, 7.598, 8.021], [9.898, 2.016, 5.712], [8.273, 2.99, 21.833], [9.746, 9.989, 23.217], [9.707, 1.249, 13.542], [9.748, 2.989, 23.217], [1.909, 8.239, 22.114], [6.807, 8.176, 19.999], [0.542, 4.737, 23.585], [3.022, 6.489, 21.83], [9.289, 2.705, 18.46], [5.743, 6.491, 21.636], [8.601, 1.24, 23.646], [3.35, 4.739, 23.644], [8.271, 6.492, 21.834], [4.454, 1.151, 19.428], [5.506, 2.833, 19.488], [5.687, 6.423, 19.465], [0.542, 8.24, 23.588], [2.051, 5.482, 15.16], [5.742, 9.989, 21.636], [0.317, 4.871, 16.128], [4.48, 8.532, 18.748], [8.355, 4.567, 18.272], [0.496, 2.988, 21.629], [5.79, 1.239, 23.593], [3.024, 2.989, 21.829], [8.602, 8.241, 23.646], [4.496, 2.988, 23.22], [1.307, 1.278, 19.924], [7.159, 1.24, 22.121], [3.349, 1.24, 23.643], [9.867, 10.384, 18.144], [6.914, 9.985, 17.924], [7.161, 4.74, 22.12], [7.388, 0.14, 13.674], [5.618, 10.076, 19.522], [0.703, 9.834, 19.537], [0.493, 9.988, 21.63], [8.864, 4.145, 16.093], [0.494, 6.49, 21.631], [8.602, 4.742, 23.645], [5.295, 3.16, 16.09], [7.157, 8.241, 22.123], [1.911, 4.738, 22.114], [6.956, 1.286, 19.97], [3.076, 8.009, 17.369], [3.06, 4.769, 18.366], [6.966, 4.796, 19.854], [4.493, 9.989, 23.22], [1.748, 8.148, 20.042], [6.771, 2.996, 17.788], [1.296, 3.777, 17.662], [0.405, 6.473, 19.48], [1.91, 1.24, 22.113], [9.747, 6.49, 23.217], [9.684, 4.775, 19.84], [5.791, 4.739, 23.59], [4.441, 4.717, 19.837], [4.494, 6.488, 23.22], [5.745, 2.988, 21.635], [0.392, 9.789, 16.348], [7.103, 6.51, 17.867], [1.837, 9.629, 17.813], [3.349, 8.239, 23.642], [4.199, 7.637, 15.619], [0.541, 1.24, 23.585], [3.294, 5.746, 12.817], [1.757, 4.727, 19.987], [8.991, 0.391, 15.851], [0.449, 3.095, 19.484], [3.021, 9.99, 21.83], [8.27, 9.99, 21.833], [5.789, 8.239, 23.595], [6.968, 3.435, 11.504], [1.909, 6.495, 17.963], [4.177, 3.22, 17.744], [9.383, 8.25, 16.501], [0.216, 8.459, 10.849], [8.065, 4.789, 14.411], [0.683, 3.321, 14.634], [2.179, 7.754, 10.695], [8.111, 1.172, 17.698], [3.823, 3.224, 14.832], [9.797, 8.148, 19.519], [2.537, 4.003, 13.754], [5.266, 1.191, 12.766], [9.888, 5.866, 17.679], [9.87, 6.25, 14.728], [8.206, 8.377, 18.277], [6.193, 4.835, 15.443], [4.481, 6.158, 17.717], [2.717, 7.14, 14.357], [5.913, 6.639, 16.137]]}, "structure_after_r2SCAN": {"cell_angstrom": [10.5, 10.5, 29.0], "elements": "O O O Si O Si Si Si Si O O O Si O O Si O O Si O Si O O Si O Si O Si O Si O O O O O Si O O Si O Si O O O O O O Si O O O O O O O Si O Si Si Si Si O Si O O O O O Si O O O O Hf O Hf Hf O O O O O O O O O Hf Hf O O O Hf O Hf O O O O Hf O Hf O O O Hf O Hf Hf O O O O Hf Hf Hf O Hf Hf O Hf O O O Hf Hf Hf O O O Hf O Hf O O O O O O O O Hf O O O In O O O In Sc O O In O O Sc O O O In O O Sc Sc", "tags": "10100111100101111100001100001000111111010101001000010001111010110101010022122122122221112121112222212211211121221221111211112212122111212111122211111111111111111111", "positions_angstrom": [[3.095, 5.131, 10.142], [8.64, 5.703, 7.634], [2.127, 9.735, 9.151], [5.654, 4.928, 6.824], [6.681, 10.021, 8.934], [6.199, 1.062, 9.205], [0.891, 1.7, 13.975], [4.29, 5.356, 11.236], [1.678, 4.844, 9.39], [6.353, 4.644, 8.271], [8.553, 8.902, 7.516], [1.879, 1.879, 12.65], [1.719, 0.686, 8.615], [1.427, 0.614, 15.034], [9.817, 6.616, 11.346], [9.163, -0.094, 14.034], [4.901, 0.876, 10.156], [0.741, 10.096, 11.902], [2.967, 1.622, 6.046], [2.766, 3.223, 5.735], [8.082, 9.222, 9.013], [2.188, 3.916, 8.104], [7.25, 7.883, 9.721], [1.851, 0.647, 11.495], [8.873, 7.211, 5.487], [7.969, 4.474, 8.481], [9.904, 9.843, 5.475], [2.728, 4.519, 6.689], [8.917, 4.332, 12.345], [0.227, 0.651, 6.016], [0.451, 7.987, 6.857], [4.494, 1.259, 5.553], [6.247, 1.072, 15.311], [9.32, 9.57, 9.927], [8.398, 4.61, 10.021], [2.923, 8.356, 9.416], [1.625, 1.449, 10.064], [7.854, 6.887, 14.671], [8.563, 2.838, 6.093], [3.256, -0.142, 11.754], [8.208, 5.837, 6.063], [7.256, 1.974, 10.006], [2.876, 1.287, 7.64], [7.192, 2.675, 13.542], [8.455, 3.114, 7.707], [5.592, 3.574, 5.959], [5.154, 4.024, 11.493], [9.53, 8.482, 6.303], [0.432, 0.506, 7.632], [6.58, 5.996, 6.016], [1.726, 0.815, 5.354], [5.675, 9.152, 11.584], [4.114, 5.325, 6.95], [0.811, 6.047, 8.643], [7.326, 1.817, 5.678], [9.38, 7.451, 14.753], [1.959, 8.126, 15.385], [4.831, 0.047, 11.533], [5.772, 8.026, 10.377], [1.43, 6.865, 7.391], [6.633, 1.136, 13.743], [1.761, 5.754, 6.24], [9.655, 5.07, 11.062], [0.545, 4.358, 10.496], [8.563, 4.352, 5.408], [5.321, 6.573, 10.965], [5.712, 1.647, 7.792], [4.524, 8.493, 9.454], [5.797, 2.002, 6.221], [9.722, 8.826, 13.846], [2.737, 7.598, 8.021], [9.898, 2.016, 5.712], [8.703, 2.68, 21.538], [10.177, 9.679, 22.923], [9.93, 1.228, 13.459], [10.179, 2.679, 22.923], [2.34, 7.929, 21.82], [7.212, 7.874, 19.727], [0.973, 4.427, 23.29], [3.453, 6.179, 21.535], [9.695, 2.409, 18.198], [6.174, 6.181, 21.341], [9.032, 0.93, 23.351], [3.78, 4.429, 23.349], [8.701, 6.182, 21.539], [4.87, 0.866, 19.161], [5.897, 2.548, 19.194], [6.084, 6.124, 19.19], [0.972, 7.93, 23.293], [2.441, 5.321, 14.988], [6.173, 9.679, 21.342], [0.715, 4.771, 15.944], [4.852, 8.27, 18.482], [8.76, 4.274, 18.026], [0.926, 2.678, 21.335], [6.221, 0.928, 23.298], [3.455, 2.679, 21.534], [9.032, 7.931, 23.352], [4.927, 2.678, 22.925], [1.733, 0.983, 19.645], [7.59, 0.93, 21.827], [3.779, 0.93, 23.348], [10.231, 10.109, 17.924], [7.296, 9.654, 17.651], [7.592, 4.43, 21.825], [7.693, -0.041, 13.406], [6.015, 9.769, 19.234], [1.111, 9.549, 19.258], [0.924, 9.678, 21.336], [9.248, 3.973, 15.925], [0.924, 6.18, 21.336], [9.033, 4.432, 23.35], [5.694, 2.915, 15.803], [7.588, 7.93, 21.828], [2.342, 4.427, 21.82], [7.388, 0.986, 19.655], [3.413, 7.77, 17.144], [3.461, 4.495, 18.064], [7.371, 4.503, 19.584], [4.924, 9.678, 22.926], [2.184, 7.843, 19.724], [7.166, 2.735, 17.513], [1.664, 3.546, 17.388], [0.805, 6.187, 19.212], [2.341, 0.929, 21.819], [10.177, 6.18, 22.922], [10.118, 4.456, 19.572], [6.221, 4.428, 23.295], [4.844, 4.422, 19.547], [4.924, 6.178, 22.925], [6.176, 2.678, 21.341], [0.73, 9.601, 16.106], [7.46, 6.241, 17.604], [2.214, 9.401, 17.539], [3.779, 7.929, 23.347], [4.504, 7.457, 15.401], [0.972, 0.93, 23.29], [3.485, 5.624, 12.655], [2.19, 4.434, 19.699], [9.278, 0.125, 15.636], [0.868, 2.797, 19.184], [3.452, 9.679, 21.535], [8.701, 9.68, 21.538], [6.22, 7.929, 23.3], [7.071, 3.311, 11.503], [2.24, 6.201, 17.634], [4.576, 2.948, 17.457], [9.747, 8.048, 16.224], [0.199, 8.407, 10.887], [8.385, 4.671, 14.313], [0.996, 3.238, 14.501], [2.166, 7.717, 10.684], [8.461, 0.882, 17.5], [4.175, 3.065, 14.626], [10.208, 7.871, 19.286], [2.858, 3.84, 13.574], [5.4, 0.969, 12.733], [10.2, 5.703, 17.487], [10.221, 6.078, 14.49], [8.621, 8.065, 18.017], [6.53, 4.678, 15.263], [4.833, 5.926, 17.467], [3.006, 7.001, 14.137], [6.241, 6.483, 15.906]]}, "run_times": ["melt and quench of 2 cells with the learned potential PET-MAD, 64 runs (164 atoms): 2,557 to 7,213 s each on 4 vCPUs (AMD EPYC, Intel Xeon).", "r²SCAN relaxation, 128 runs (164 atoms): 101 to 719 s each on 16 vCPUs (AMD EPYC, Intel Xeon).", "HSE06 single point, 4 runs (164 atoms): 594 to 761 s each on 16 vCPUs (AMD EPYC, Intel Xeon)."]}